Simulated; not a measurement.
{"formula": "Zr2VRu5B2", "space_group": "P4/mbm", "property": "electric field gradients and quadrupole couplings", "method": {"name": "r²SCAN", "program": "dft", "known_error": "In our tests on 74 crystals, 83 quadrupole couplings of various elements lay typically 10% from the measured ones, and within 25% four times in five, though small ones can be far off."}, "notes": ["The gradients are for atoms at rest. Vzz is the tensor's principal value of largest size. A coupling is the size of eQVzz/h, for the isotope's tabulated quadrupole moment Q (Stone, IAEA, INDC(NDS)-0833, 2021). A site's number counts its element's sites in the structure's order."], "caution": "Some of these results are doubtful; see the notes after them.", "values": {"sites": {"Zr": {"Vzz_1e21_V_per_m2": 5.61, "asymmetry": 0.71, "isotope": "91Zr", "quadrupole_coupling_size_MHz": 23.9, "highest_NQR_line_MHz": 6.62}, "V": {"Vzz_1e21_V_per_m2": -0.46, "asymmetry": 0.0, "isotope": "51V", "quadrupole_coupling_size_MHz": 0.577, "highest_NQR_line_MHz": 0.124}, "Ru1": {"Vzz_1e21_V_per_m2": -7.8, "asymmetry": 0.55, "isotope": "101Ru", "quadrupole_coupling_size_MHz": 86.7, "highest_NQR_line_MHz": 24.7}, "Ru2": {"Vzz_1e21_V_per_m2": -2.77, "asymmetry": 0.22, "isotope": "101Ru", "quadrupole_coupling_size_MHz": 30.8, "highest_NQR_line_MHz": 9.15}, "B": {"Vzz_1e21_V_per_m2": -0.01}}}, "structure": {"cell": {"a": 9.325, "c": 3.053}, "sites": [["Zr", "4g", 0.1758, 0.6758, 0], ["V", "2a", 0, 0, 0], ["Ru", "2c", 0, 0.5, 0.5], ["Ru", "8j", 0.0694, 0.2132, 0.5], ["B", "4g", 0.3769, 0.8769, 0]], "relaxed_in": "r²SCAN", "starting_structure": "a calculated one from the Alexandria database"}, "ground_state": {"method": "r²SCAN", "program": "dft", "energy_above_hull_meV_per_atom": 0, "magnetic_order": "none"}, "notes_on_the_results": {"notes": ["Among the atoms of B, Vzz lies along 2 different directions.", "By Löwdin's projections, B's p orbital along the axis of Vzz holds 0.90 electrons, and the two across it 0.86 each on average. These counts move charge from anions to cations, so they compare only between sites with like neighbours, and to about 0.03 electron. In our tests an imbalance of under 0.2 electron followed the gradient poorly.", "At Zr, V, Ru1 and Ru2, a coarser mesh of k-points may change the gradient by up to a quarter, or by 0.04 × 10²¹ V/m² where it is small.", "At B the asymmetry comes out as 0.14, with Vzz at right angles to c, and 11B's coupling and highest NQR line as 0.015 and 0.007 MHz. Only Vzz is given as a value, and it shows only that the gradient is near zero, since in a metal so small a one may be mostly the k-mesh's noise."]}, "run_times": {"this_property": ["r²SCAN single point with electric field gradients, 2 runs (20 atoms): 17 s (324 k-points) and 20 s (700 k-points) on 16 vCPUs (Intel Xeon).", "r²SCAN single point (20 atoms, 324 k-points): 17 s on 16 vCPUs (Intel Xeon).", "Together these used 14 vCPU-minutes."]}}